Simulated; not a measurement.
{"formula": "Na6ZnBr8", "space_group": "Fm-3m", "property": "orbital make-up of the electronic states", "method": {"name": "r²SCAN+rVV10, with Löwdin's projections of the states", "program": "our DFT code", "known_error": "In our tests on 61 crystals, our DFT code and VASP agreed within 0.05 eV on a centre and 1 point on a share nine times in ten, but another choice of orbitals often changes a share by 10 to 60% of itself, and typically moves a centre by 0.1 eV, or by 0.3 for an early metal's d and 0.7 for a metal's p."}, "notes": ["Our DFT code projects the states on free atoms' orbitals, made orthogonal by Löwdin's method, and our own script averages over energy, so counts and shares are approximate.", "A shell's centre is the mean energy of the middle 80% of its filled states, over all its element's atoms, and its marks are the means around their 10% and 90% points. Its count includes its share of the bonds, so a formally empty shell has one too.", "In our tests against measurement (in arXiv:1505.05245 and arXiv:2007.11150), r²SCAN put the d states of Zn and Cd 1.6 to 3.2 eV too high.", "Energies are from the valence-band top, and states are counted down to −17 eV. A shell may have gaps between its marks, so its centre is a mean and needn't be a level. Weight in a distant band can pull a mark far out, and the centre too.", "The shares of the highest filled and the lowest empty state are means over any states that are degenerate with them. Those within 0.3 eV can differ, since a flatter band nearby can outweigh that state.", "These states are calculated without spin–orbit coupling, which would split Br 4p.", "The remaining notes are on the crystal's structure and ground state.", "The gap of a halide in r²SCAN+rVV10 is typically 25 to 35% too narrow, by our tests."], "caution": "Some of these results are doubtful; see the notes after them.", "values": {"filled_shells": {"Zn 3d": {"electrons_per_atom": 10.0, "centre_eV": -5.08, "lower_mark_eV": -5.2, "upper_mark_eV": -4.9}, "Br 4p": {"electrons_per_atom": 5.7, "centre_eV": -1.01, "lower_mark_eV": -2.2, "upper_mark_eV": -0.2}}, "shares_within_0.3_eV_of_the_valence_band_top_percent": {"Br 4p": 97, "Zn 3d": 2, "the rest": 1}, "shares_within_0.3_eV_of_the_conduction_band_bottom_percent": {"Br 4p": 23, "the rest": 77}, "shares_of_the_highest_filled_state_percent": {"Br 4p": 95, "Zn 3d": 4, "the rest": 1}, "shares_of_the_lowest_empty_state_percent": {"Br 4p": 20, "the rest": 80}}, "structure": {"cell": {"a": 11.682}, "sites": [["Na", "24d", 0, 0.25, 0.25], ["Zn", "4a", 0, 0, 0], ["Br", "8c", 0.25, 0.25, 0.25], ["Br", "24e", 0.2275, 0, 0]], "relaxed_in": "r²SCAN+rVV10", "starting_structure": "a calculated one, made by putting other elements into a structure from the Materials Project or the Crystallography Open Database and relaxing it with the learned potential PET-OMat"}, "ground_state": {"method": "r²SCAN+rVV10", "program": "our DFT code", "energy_above_hull_meV_per_atom": 21, "magnetic_order": "none"}, "notes_on_the_results": {"notes": ["The rest of the states lies in shells that aren't named, such as most elements' outer s, or in no orbital, as between the atoms. At the conduction-band bottom it is so large that the named shells are a poor description. Most metals' empty p shells aren't projected on, so their neighbours' counts and shares take in part of that weight."]}, "run_times": {"this_property": ["Our DFT code, r²SCAN+rVV10 single point with density of states (15 atoms, 4×4×4 k-mesh, 9×9×9 k-mesh for the density of states): 15 s on 16 vCPUs (Intel Xeon)."]}}